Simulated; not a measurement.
{"formula": "LiBaSb", "space_group": "P6_3/mmc", "property": "lattice thermal conductivity", "of": {"temperature_K": 300}, "method": {"name": "the phonons' Boltzmann equation with three-phonon, four-phonon and isotope scattering, and wave-like tunnelling between branches, on forces from r²SCAN+rVV10", "program": "The DFT code, phono3py 4.13 and FourPhonon 1.3, with our own scripts for the force constants", "known_error": "In our test of r²SCAN near 300 K on 44 crystals that are bonded in three dimensions, it lay typically 13% above single crystals' measured values and 50% above polycrystals', and one in ten was off by a factor of 2."}, "notes": ["The conductivity is a mean over directions, for the perfect lattice as it is at 0 K, whether or not that survives to this temperature.", "The force constants were fitted to the forces in 92 randomly displaced supercells, with Born charges found by perturbation theory with r²SCAN.", "The strongest bonds set the cubic forces' share, which says little of a loosely held atom.", "The carriers' medians are weighted by the heat that each mode carries, and that of the free path needn't be the product of the other two. These medians follow whichever modes still carry the heat, so more scattering can raise them.", "Branches are counted from the lowest at each wavevector.", "The phonons' mesh has 2,025 wavevectors, and a listed mode's share of the heat is that of all its equivalent wavevectors together. The modes nearest Γ also stand for the longer waves that the mesh misses, so their shares, and those of the lowest frequencies, depend on the mesh. The four-phonon rates are sampled at random, so the lifetime and share of a mode that is scattered mostly that way can be far off.", "Tunnelling between branches is in the conductivity, and is left out of the shares of the heat and of the medians.", "The grains' walls are taken to scatter every phonon. The values by axis within one grain include tunnelling.", "Wavevectors q are in the reciprocal axes of the conventional cell.", "The values leave out spin–orbit coupling.", "The remaining notes are on the crystal's structure and ground state.", "Without spin–orbit coupling, a narrow gap in r²SCAN+rVV10 of a compound of Sb, Te, Hg or Tl can be too wide as well as too narrow.", "With spin–orbit coupling a gap in r²SCAN+rVV10 is usually too narrow, so it needn't be nearer the real one than the gap without."], "structure": {"cell": {"a": 4.905, "c": 9.107}, "sites": [["Li", "2c", "1/3", "2/3", 0.25], ["Ba", "2a", 0, 0, 0], ["Sb", "2d", "1/3", "2/3", 0.75]], "relaxed_in": "r²SCAN+rVV10", "starting_structure": "a measured one from the Crystallography Open Database"}, "values": {"conductivity_W_per_m_K": 3.7, "conductivity_by_axis_W_per_m_K": {"a": 3.9, "b": 3.9, "c": 3.5}, "isotopically_pure_conductivity_W_per_m_K": 3.9, "conductivity_in_100_nm_grains_W_per_m_K": 2.8, "conductivity_by_axis_within_one_100_nm_grain_W_per_m_K": {"a": 2.9, "b": 2.9, "c": 2.6}, "frequency_below_which_heat_is_carried_in_100_nm_grains_cm-1": {"50%": 58, "90%": 89}, "percent_of_heat_by_the_lowest_three_branches_in_100_nm_grains": 56, "lattice_thermal_diffusivity_mm2_per_s": 3.0, "isochoric_heat_capacity_MJ_per_m3_K": 1.23, "heat_carriers": {"median_free_path_nm": 26, "median_speed_km_per_s": 1.7, "median_lifetime_ps": 15, "percent_of_heat_capacity_that_carries_half_the_heat": 4.3}, "frequency_below_which_heat_is_carried_cm-1": {"50%": 54, "90%": 86}, "percent_of_heat_by_frequency_cm-1": {"0 to 20": 8, "20 to 30": 8, "30 to 40": 10, "40 to 50": 14, "50 to 60": 21, "60 to 70": 15, "70 to 80": 10, "80 to 90": 7, "90 to 100": 4, "over 100": 3}, "percent_of_heat_by_branch": {"1": 18, "2": 17, "3": 26, "4": 10, "5": 10, "6": 6, "7 to 18": 13}, "modes_that_carry_the_most_heat": [{"branch": 3, "at": "q = (0, 0, 1/9)", "equivalent_wavevectors": 2, "frequency_cm-1": 13, "speed_km_per_s": 3.2, "lifetime_ps": 260, "percent_of_heat": 2.4}, {"branch": 3, "at": "q = (1/15, 0, 0)", "equivalent_wavevectors": 6, "frequency_cm-1": 20, "speed_km_per_s": 3.9, "lifetime_ps": 44, "percent_of_heat": 2.2}, {"branch": 3, "at": "q = (2/15, 1/15, 1/9)", "equivalent_wavevectors": 24, "frequency_cm-1": 53, "speed_km_per_s": 3.1, "lifetime_ps": 22, "percent_of_heat": 1.7}, {"branch": 1, "at": "q = (1/15, 0, 1/9)", "equivalent_wavevectors": 12, "frequency_cm-1": 14, "speed_km_per_s": 2.1, "lifetime_ps": 70, "percent_of_heat": 1.6}, {"branch": 3, "at": "q = (1/15, 0, 1/9)", "equivalent_wavevectors": 12, "frequency_cm-1": 25, "speed_km_per_s": 3.7, "lifetime_ps": 18, "percent_of_heat": 1.4}, {"branch": 3, "at": "q = (1/15, 1/15, 0)", "equivalent_wavevectors": 6, "frequency_cm-1": 35, "speed_km_per_s": 3.7, "lifetime_ps": 40, "percent_of_heat": 1.3}, {"branch": 3, "at": "q = (2/15, 1/15, 0)", "equivalent_wavevectors": 12, "frequency_cm-1": 52, "speed_km_per_s": 3.3, "lifetime_ps": 27, "percent_of_heat": 1.2}, {"branch": 3, "at": "q = (1/15, 1/15, 1/9)", "equivalent_wavevectors": 12, "frequency_cm-1": 38, "speed_km_per_s": 3.5, "lifetime_ps": 18, "percent_of_heat": 1.0}], "heat_capacity_weighted_anharmonic_linewidth_percent_of_frequency": 0.77, "cubic_forces_at_classical_thermal_displacements_percent_of_harmonic": 18, "four_phonon_percent_of_heat_carrying_phonons_scattering": 24, "tunnelling_percent_of_conductivity": 1}, "ground_state": {"method": "r²SCAN+rVV10", "program": "dft", "energy_above_hull_meV_per_atom": 0, "magnetic_order": "none"}, "notes_on_the_results": {"notes": ["The conductivity would be 46% higher without four-phonon scattering, and 1% lower in the relaxation-time approximation.", "Our own correction for the longest sound waves, which phono3py's mesh samples poorly, gives 5% of the conductivity.", "By the fitted force constants, the lowest optical mode at Γ is 66 cm⁻¹, moving the atoms mostly perpendicular to c, with 100% of its kinetic energy on Ba; and the lowest mode of the waves that double the cell, at M, is 35 cm⁻¹, with 50% of its kinetic energy on Ba and 43% on Sb. Under 40 cm⁻¹ the fit can be off by tens of cm⁻¹, and can hide a weak instability. A mode can be low because its atoms are heavy, so these shares needn't show which atom is held most loosely.", "A separate calculation of its harmonic spectrum, by frozen waves, found no imaginary mode at its own wavevectors."]}, "run_times": {"this_property": ["Drawing of randomly displaced supercells: 1 s on 4 vCPUs (Intel Xeon).", "r²SCAN+rVV10 single point, 84 runs: from 6 s (18 atoms, 2×2×2 k-mesh) to 2.0 min (30 atoms, 18 k-points) on 4 vCPUs, summing to 29 min.", "r²SCAN+rVV10 single point, 12 runs (30 atoms): from 4 s (2×2×2 k-mesh) to 32 s (8 k-points) on 16 vCPUs, summing to 2.2 min.", "r²SCAN DFPT permittivity and Born charges with their ground state (6 atoms, 196 k-points, further k-points of its own for the field's response): 65 s on 4 vCPUs (Intel Xeon Platinum 8259CL).", "phono3py and FourPhonon, phonon Boltzmann transport with three-phonon scattering and randomly sampled four-phonon processes, after a fit of force constants to given forces (6 atoms, 2,025 three-phonon q-points): 2.3 min on 16 vCPUs (AMD EPYC).", "Together these used 3.2 vCPU-hours."]}}